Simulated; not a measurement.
{"formula": "AgAlTeSe", "space_group": "I2_12_12_1", "property": "spin–orbit splittings at the band edges", "method": {"name": "r²SCAN with spin–orbit coupling", "program": "dft", "known_error": "In our tests on 11 semiconductors with no atom heavier than tellurium, r²SCAN's split-off energies were typically 5% under the measured ones (in Carrier and Wei, arXiv:cond-mat/0403409), while its gaps are usually too narrow, and its spin splittings have had only one test against measurement (Sakano et al., arXiv:1205.3005)."}, "notes": ["The bands, and so the gap, were made self-consistent with spin–orbit coupling, with no atom moved.", "Coordinates of k are in the reciprocal axes of the conventional cell.", "The remaining notes are on the crystal's structure and ground state.", "r²SCAN+rVV10 puts Cu's and Ag's filled d levels too high, so such a compound's gap is typically 0.6 to 1.1 eV too narrow, and can close.", "With spin–orbit coupling a gap in r²SCAN+rVV10 is usually too narrow, so it needn't be nearer the real one than the gap without."], "structure": {"cell": {"a": 6.075, "b": 6.28, "c": 11.387}, "sites": [["Ag", "4c", 0, 0.25, 0.1105], ["Al", "4c", 0, 0.25, 0.6165], ["Te", "4a", 0.733, 0, 0.25], ["Se", "4b", 0.25, 0.9593, 0]], "relaxed_in": "r²SCAN+rVV10", "starting_structure": "a calculated one, made by putting other elements into a structure from the Materials Project or the Crystallography Open Database and relaxing it with the learned potential PET-OMat"}, "values": {"r²SCAN_gap_without_the_coupling_eV": 1.63, "r²SCAN_gap_with_the_coupling_eV": 1.49, "valence_top_at": "near k = (0, 0.03, 0)", "conduction_bottom_at": "Γ", "valence_split_off_energy_eV": 0.46, "valence_spin_splitting_meV": 24, "valence_spin_splitting_coefficient_α_eV_Å": 0.38, "conduction_spin_splitting_meV": 0, "conduction_spin_splitting_coefficient_α_eV_Å": "under 0.05"}, "ground_state": {"method": "r²SCAN+rVV10", "program": "dft", "energy_above_hull_meV_per_atom": 27, "magnetic_order": "none"}, "notes_on_the_results": {"notes": ["Without the coupling, the valence edge at Γ has three levels within 232 meV. With it, the second pair of levels there lies 99 meV lower than the first, and the third 546 meV lower. That fits one threefold level which the crystal field has split, with a split-off energy of 457 meV, though the levels' orbitals weren't examined.", "Without the coupling, the conduction edge isn't a threefold level that lies clear of the other bands, so it gets no split-off energy.", "Spins at the valence edge: the band's two branches lie 24 meV apart. The edge lies 0.031 Å⁻¹ from Γ, where time reversal makes them meet, and 6.0 meV higher than the band there. Near Γ they part by 2αk, with a linear coefficient α of 0.38 eV Å along [0 1 0] and next to nothing across it. The spins keep mostly to one axis, along [0 1 0]. Their component along it makes up 100% of their squared length, with each direction of k weighted by its splitting squared.", "Spins at the conduction edge: the band's two branches lie within 1 meV of each other. Near Γ they have no splitting that is linear in k, or one with a coefficient under 0.05 eV Å."]}, "run_times": {"this_property": ["r²SCAN single point, 2 runs (8 atoms): 7 s (48 k-points) and 14 s (180 k-points) on 4 vCPUs (AMD EPYC).", "r²SCAN single point with band energies, 2 runs (8 atoms, 48 k-points): 6 s (bands at 4 k-points) and 23 s (bands at 76 k-points) on 4 vCPUs (AMD EPYC).", "r²SCAN+SOC single point with band energies (8 atoms, 48 k-points, with a search for the band edges): 2.5 min on 16 vCPUs (Intel Xeon).", "Together these used 44 vCPU-minutes."]}}